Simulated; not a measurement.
{"material": "amorphous B₀.₈Ge₀.₂O₁.₆ on Si", "family": "amorphous insulators on silicon, germanium and other cubic channels", "design": {"channel": "Si", "host": "B", "guest": "Ge", "share": 0.2, "nitrogen": 0}, "what": "one periodic stack of amorphous B₀.₈Ge₀.₂O₁.₆ and Si(001), with two interfaces", "formula": "B44Ge11O104Si88", "method": "A stack is periodic, with two abrupt interfaces on Si(001), and has no native oxide, interlayer, hydrogen or fixed charge. The insulator has just enough extra anions to take the electrons of the faces' cut bonds. The insulator was melted and quenched between the faces by the learned potential PET-MAD, with every mass set to 25 u, under restraints that keep the channel whole, its back bonds free of anions, the anions apart and the film unpolarised. Then r²SCAN relaxed it for up to about eight steps at one k-point, with the channel's inner planes held, and lined up the two sides by the potentials at their atoms. The insulator's edges are medians over 6 cells of the glass alone, which PET-MAD quenched and r²SCAN relaxed. They are from PBE0 with 1/ε∞ of exact exchange, in one snapshot of PET-MAD's zero-point and 300 K vibrations. The channel's edges are HSE06's at r²SCAN's lattice, with the valence edge raised as spin–orbit coupling raises r²SCAN's. The code is our DFT code, but for the channel's lattice and spin–orbit shift and the glass's ε∞, which are VASP's.", "check_against_measurements": {"summary": "This method failed its check, against internal photoemission from one group on 12 channels and photoemission from seven groups on silicon. Between channels, a change in the insulator's conduction edge over the channel's valence edge was 0.68 eV off (root mean square), where 0.5 was allowed and predicting no change gives 0.70. A change of insulator was 0.69 eV off for electrons, against 0.64, and 0.87 for holes, against 0.92. Without silica, both were about twice as far off as predicting no change. Against internal photoemission, the conduction edges of insulators other than silica lay 0.5 eV too low on silicon, on average, and 0.5 eV too high on germanium. Barriers for holes were 0.7 eV too high on average, and Al₂O₃'s and HfO₂'s on silicon 0.9 to 2.3 eV too high. Nine of the alloy channels weren't compared, SiGe among them. The channel's gap, which the barrier for electrons subtracts, is unchecked, as are the density, the permittivity and the bonds.", "properties": {}}, "caveats": ["The potential feels no long-range field, and it sets where the ions near the interface end up, and so the interface's dipole. Melting eight pairs again in r²SCAN moved their mean barriers by up to 0.7 eV, and the standard errors leave that out.", "A stack has a gap if r²SCAN gives it over 0.3 eV at its one k-point. The others are averaged in, and the mean is unsound if they are the majority.", "By our own rule, a cell is partly crystallised if its cations' strongest Bragg peak is over half a perfect crystal's. Glassy ones have 0.15 to 0.4 of it, and some lie between.", "The hybrid's gaps of these glasses can miss those of real films by about 2 eV either way. Silica's is 9.9 eV against a measured 8.9 (Afanas'ev and Stesmans, 2000)."], "this_stack": {"electron_barrier_ev": null, "hole_barrier_ev": null, "r2scan_gap_at_one_k_point_ev": 0.077}, "mean_of_all_stacks": {"electron_barrier_ev": null, "hole_barrier_ev": null, "percent_with_a_gap": 40.0}, "partly_crystallised": false, "strongest_bragg_peak_of_the_cations": 0.178, "mean_atom_of_the_channel_faces": {"bonds_to_insulator_anions": 2.125, "bonds_to_insulator_cations": 0.0, "bonds_along_the_face": 0.0, "share_with_under_four_bonds": 0.0}, "largest_force_left_ev_angstrom": 0.212, "quench_ps": 13.8, "structure_from_learned_potential": {"lattice_angstrom": [[10.88, 0.0, 0.0], [0.0, 10.88, 0.0], [0.0, 0.0, 34.141]], "sites_fractional": [["Si", 0.9592, 0.9938, 0.3998], ["Si", 0.2747, 0.265, 0.3945], ["Si", 0.0221, 0.5385, 0.3955], ["Si", 0.2288, 0.7437, 0.4008], ["Si", 0.5179, 0.0145, 0.3954], ["Si", 0.7283, 0.2156, 0.3969], ["Si", 0.4721, 0.4823, 0.3939], ["Si", 0.7878, 0.7581, 0.397], ["Si", 0.1204, 0.375, 0.3612], ["Si", 0.3818, 0.1256, 0.3551], ["Si", 0.121, 0.8889, 0.3626], ["Si", 0.3666, 0.6319, 0.3585], ["Si", 0.6293, 0.3761, 0.3607], ["Si", 0.8646, 0.1207, 0.354], ["Si", 0.6289, 0.8645, 0.3607], ["Si", 0.8876, 0.6331, 0.3522], ["Si", 0.9985, 0.2508, 0.3195], ["Si", 0.2489, 0.0011, 0.3193], ["Si", 0.0104, 0.7633, 0.317], ["Si", 0.2463, 0.4989, 0.3193], ["Si", 0.5062, 0.255, 0.3179], ["Si", 0.7434, 0.9911, 0.3173], ["Si", 0.4996, 0.7489, 0.3195], ["Si", 0.7522, 0.5006, 0.3192], ["Si", 0.125, 0.125, 0.2788], ["Si", 0.375, 0.375, 0.2788], ["Si", 0.125, 0.625, 0.2788], ["Si", 0.375, 0.875, 0.2788], ["Si", 0.625, 0.125, 0.2788], ["Si", 0.875, 0.375, 0.2788], ["Si", 0.625, 0.625, 0.2788], ["Si", 0.875, 0.875, 0.2788], ["Si", 0.0, 0.0, 0.239], ["Si", 0.25, 0.25, 0.239], ["Si", 0.0, 0.5, 0.239], ["Si", 0.25, 0.75, 0.239], ["Si", 0.5, 0.0, 0.239], ["Si", 0.75, 0.25, 0.239], ["Si", 0.5, 0.5, 0.239], ["Si", 0.75, 0.75, 0.239], ["Si", 0.125, 0.375, 0.1992], ["Si", 0.375, 0.125, 0.1992], ["Si", 0.125, 0.875, 0.1992], ["Si", 0.375, 0.625, 0.1992], ["Si", 0.625, 0.375, 0.1992], ["Si", 0.875, 0.125, 0.1992], ["Si", 0.625, 0.875, 0.1992], ["Si", 0.875, 0.625, 0.1992], ["Si", 0.0, 0.25, 0.1593], ["Si", 0.25, 0.0, 0.1593], ["Si", 0.0, 0.75, 0.1593], ["Si", 0.25, 0.5, 0.1593], ["Si", 0.5, 0.25, 0.1593], ["Si", 0.75, 0.0, 0.1593], ["Si", 0.5, 0.75, 0.1593], ["Si", 0.75, 0.5, 0.1593], ["Si", 0.125, 0.125, 0.1195], ["Si", 0.375, 0.375, 0.1195], ["Si", 0.125, 0.625, 0.1195], ["Si", 0.375, 0.875, 0.1195], ["Si", 0.625, 0.125, 0.1195], ["Si", 0.875, 0.375, 0.1195], ["Si", 0.625, 0.625, 0.1195], ["Si", 0.875, 0.875, 0.1195], ["Si", 0.0001, 0.0011, 0.0799], ["Si", 0.252, 0.2488, 0.0794], ["Si", 0.0071, 0.4919, 0.0789], ["Si", 0.2503, 0.748, 0.0783], ["Si", 0.5038, 0.9977, 0.0797], ["Si", 0.7519, 0.2471, 0.0773], ["Si", 0.5014, 0.4949, 0.08], ["Si", 0.75, 0.7517, 0.082], ["Si", 0.134, 0.3705, 0.0362], ["Si", 0.3737, 0.1184, 0.0424], ["Si", 0.1255, 0.8797, 0.0398], ["Si", 0.3787, 0.6176, 0.0399], ["Si", 0.6245, 0.3731, 0.038], ["Si", 0.878, 0.1199, 0.0372], ["Si", 0.642, 0.8854, 0.0416], ["Si", 0.8758, 0.6226, 0.0454], ["Si", 0.0277, 0.2231, 0.9978], ["Si", 0.2365, 0.0222, 0.9996], ["Si", 0.9774, 0.7608, 0.0064], ["Si", 0.2892, 0.4664, 0.9968], ["Si", 0.5285, 0.3103, 0.9781], ["Si", 0.7969, 0.9754, 0.9902], ["Si", 0.5255, 0.741, 0.0083], ["Si", 0.727, 0.5377, 0.0048], ["O", 0.2375, 0.1997, 0.4361], ["O", 0.2715, 0.2305, 0.7858], ["O", 0.1428, 0.554, 0.8011], ["O", 0.5329, 0.1688, 0.9622], ["Ge", 0.2, 0.7229, 0.6373], ["B", 0.3573, 0.3388, 0.4903], ["O", 0.8231, 0.8068, 0.5279], ["O", 0.1535, 0.6597, 0.9108], ["O", 0.8091, 0.2387, 0.4368], ["O", 0.5585, 0.4364, 0.618], ["O", 0.6189, 0.1191, 0.4095], ["O", 0.5213, 0.5412, 0.4349], ["Ge", 0.9366, 0.8309, 0.8767], ["Ge", 0.9953, 0.5319, 0.7823], ["O", 0.6114, 0.9312, 0.835], ["O", 0.2586, 0.4087, 0.4963], ["B", 0.4571, 0.4788, 0.6025], ["O", 0.7927, 0.4834, 0.9648], ["O", 0.1646, 0.6028, 0.6061], ["O", 0.2134, 0.442, 0.5628], ["O", 0.0725, 0.4996, 0.5108], ["O", 0.2771, 0.0101, 0.4706], ["B", 0.4679, 0.9435, 0.7199], ["O", 0.2909, 0.9606, 0.9595], ["B", 0.9685, 0.18, 0.6218], ["O", 0.9384, 0.2778, 0.8298], ["O", 0.8865, 0.5512, 0.8206], ["O", 0.9082, 0.1538, 0.9014], ["O", 0.5981, 0.9374, 0.6218], ["B", 0.9132, 0.2959, 0.7898], ["O", 0.552, 0.7167, 0.8907], ["O", 0.3427, 0.9306, 0.7176], ["O", 0.8201, 0.5451, 0.4896], ["O", 0.8906, 0.6122, 0.5616], ["O", 0.5113, 0.2537, 0.5544], ["B", 0.8285, 0.6449, 0.8382], ["B", 0.5084, 0.5006, 0.4722], ["O", 0.3401, 0.479, 0.6184], ["O", 0.6235, 0.6386, 0.9905], ["O", 0.3894, 0.3618, 0.9819], ["O", 0.6077, 0.095, 0.9011], ["O", 0.5291, 0.4423, 0.7436], ["B", 0.5508, 0.5126, 0.5387], ["B", 0.7318, 0.4019, 0.9417], ["B", 0.3096, 0.1402, 0.8098], ["O", 0.3736, 0.8442, 0.8169], ["O", 0.4004, 0.2777, 0.7305], ["B", 0.2529, 0.5998, 0.9267], ["B", 0.4732, 0.5583, 0.8147], ["O", 0.2797, 0.8085, 0.4393], ["O", 0.6535, 0.536, 0.672], ["O", 0.9358, 0.2762, 0.6437], ["O", 0.3081, 0.8242, 0.6168], ["Ge", 0.8332, 0.5556, 0.7127], ["O", 0.7281, 0.3415, 0.6463], ["O", 0.3519, 0.5301, 0.813], ["O", 0.8068, 0.6807, 0.6812], ["O", 0.8729, 0.8749, 0.4111], ["O", 0.0613, 0.7976, 0.6457], ["B", 0.3039, 0.9496, 0.6192], ["B", 0.6044, 0.628, 0.867], ["O", 0.3814, 0.8366, 0.9106], ["O", 0.905, 0.1884, 0.4963], ["B", 0.3551, 0.9025, 0.4577], ["O", 0.9446, 0.9584, 0.6719], ["Ge", 0.9208, 0.4976, 0.5272], ["O", 0.906, 0.0219, 0.956], ["O", 0.4196, 0.8502, 0.4904], ["O", 0.8857, 0.4238, 0.6893], ["B", 0.6184, 0.4141, 0.6549], ["B", 0.8093, 0.6998, 0.5506], ["O", 0.3999, 0.0152, 0.634], ["B", 0.6858, 0.8484, 0.6292], ["O", 0.4456, 0.8133, 0.9752], ["O", 0.6071, 0.3868, 0.945], ["O", 0.2666, 0.6892, 0.6832], ["O", 0.9311, 0.5077, 0.4322], ["O", 0.3475, 0.2046, 0.4954], ["O", 0.9658, 0.0794, 0.4396], ["O", 0.2313, 0.5195, 0.9564], ["O", 0.4468, 0.9533, 0.4306], ["O", 0.1992, 0.0101, 0.608], ["O", 0.5366, 0.9577, 0.6869], ["O", 0.4302, 0.1016, 0.8109], ["Ge", 0.112, 0.9806, 0.8325], ["O", 0.8784, 0.7645, 0.8352], ["B", 0.2405, 0.508, 0.596], ["B", 0.3722, 0.8716, 0.9487], ["B", 0.253, 0.5038, 0.7897], ["O", 0.6789, 0.007, 0.961], ["O", 0.7162, 0.2214, 0.5303], ["B", 0.892, 0.1665, 0.4575], ["O", 0.2641, 0.426, 0.7585], ["O", 0.8271, 0.9529, 0.8929], ["O", 0.889, 0.3496, 0.5428], ["O", 0.8331, 0.2045, 0.7764], ["O", 0.9656, 0.381, 0.7673], ["B", 0.5095, 0.9683, 0.6478], ["Ge", 0.8572, 0.1368, 0.8235], ["O", 0.3705, 0.3764, 0.4044], ["O", 0.644, 0.7334, 0.6386], ["O", 0.5281, 0.5432, 0.8507], ["O", 0.5325, 0.9409, 0.7548], ["B", 0.434, 0.7222, 0.9038], ["O", 0.5396, 0.5708, 0.5025], ["B", 0.0518, 0.6906, 0.9321], ["O", 0.0741, 0.9134, 0.8784], ["O", 0.0791, 0.1914, 0.6016], ["B", 0.2717, 0.8134, 0.7949], ["O", 0.3698, 0.6183, 0.9135], ["O", 0.4617, 0.532, 0.565], ["Ge", 0.2419, 0.8035, 0.7182], ["O", 0.2697, 0.1835, 0.5709], ["O", 0.944, 0.7252, 0.9143], ["B", 0.6078, 0.0898, 0.9416], ["O", 0.1279, 0.6343, 0.4111], ["O", 0.5373, 0.3443, 0.6806], ["Ge", 0.4004, 0.1448, 0.5457], ["B", 0.8971, 0.2588, 0.9254], ["B", 0.4926, 0.3574, 0.7162], ["O", 0.5459, 0.6068, 0.7856], ["O", 0.0554, 0.6916, 0.9718], ["B", 0.3171, 0.3111, 0.7577], ["B", 0.1788, 0.4513, 0.5252], ["B", 0.6247, 0.2989, 0.5429], ["O", 0.6125, 0.8882, 0.5199], ["O", 0.8549, 0.836, 0.9918], ["B", 0.8426, 0.3474, 0.6601], ["O", 0.9696, 0.2792, 0.9569], ["O", 0.9618, 0.6133, 0.7402], ["O", 0.6815, 0.7021, 0.5564], ["O", 0.8978, 0.0757, 0.6158], ["O", 0.1369, 0.1258, 0.9855], ["B", 0.284, 0.1291, 0.4657], ["O", 0.7962, 0.3271, 0.9166], ["O", 0.2254, 0.09, 0.836], ["B", 0.6999, 0.6481, 0.6622], ["O", 0.7727, 0.6661, 0.4348], ["O", 0.723, 0.5507, 0.7507], ["O", 0.1578, 0.8601, 0.8024], ["B", 0.4879, 0.9074, 0.5169], ["O", 0.4675, 0.3784, 0.4783], ["B", 0.8425, 0.5744, 0.4518], ["B", 0.8353, 0.2548, 0.5227], ["B", 0.1817, 0.1267, 0.5943], ["Ge", 0.4852, 0.9521, 0.8033], ["Ge", 0.695, 0.0357, 0.8625], ["B", 0.0337, 0.8727, 0.6769], ["B", 0.6945, 0.808, 0.5329], ["B", 0.6016, 0.5327, 0.7575], ["O", 0.8062, 0.8782, 0.6245], ["O", 0.7282, 0.6302, 0.8617], ["O", 0.6405, 0.4224, 0.5408], ["O", 0.0981, 0.8713, 0.7117], ["O", 0.2819, 0.7376, 0.763], ["O", 0.4379, 0.9938, 0.5427], ["B", 0.8815, 0.9716, 0.637], ["O", 0.9634, 0.0164, 0.8169], ["B", 0.8867, 0.043, 0.9184]]}, "structure_after_r2scan": {"lattice_angstrom": [[10.88, 0.0, 0.0], [0.0, 10.88, 0.0], [0.0, 0.0, 34.141]], "sites_fractional": [["Si", 0.9598, 0.9911, 0.398], ["Si", 0.2727, 0.265, 0.3946], ["Si", 0.0229, 0.5403, 0.3965], ["Si", 0.2308, 0.744, 0.4007], ["Si", 0.5181, 0.0151, 0.3966], ["Si", 0.7292, 0.2148, 0.3961], ["Si", 0.4715, 0.4806, 0.3938], ["Si", 0.7869, 0.7576, 0.3968], ["Si", 0.1181, 0.3751, 0.3618], ["Si", 0.3807, 0.1242, 0.356], ["Si", 0.1223, 0.8878, 0.3624], ["Si", 0.3667, 0.631, 0.3585], ["Si", 0.6299, 0.3764, 0.3609], ["Si", 0.8642, 0.1194, 0.3531], ["Si", 0.6265, 0.8637, 0.3617], ["Si", 0.8873, 0.6318, 0.3525], ["Si", 0.9983, 0.2506, 0.3192], ["Si", 0.2492, 0.0007, 0.3191], ["Si", 0.0098, 0.7625, 0.3172], ["Si", 0.2455, 0.4983, 0.3194], ["Si", 0.5056, 0.2538, 0.3183], ["Si", 0.7415, 0.9889, 0.3173], ["Si", 0.4991, 0.7486, 0.3194], ["Si", 0.7522, 0.5001, 0.319], ["Si", 0.125, 0.125, 0.2788], ["Si", 0.375, 0.375, 0.2788], ["Si", 0.125, 0.625, 0.2788], ["Si", 0.375, 0.875, 0.2788], ["Si", 0.625, 0.125, 0.2788], ["Si", 0.875, 0.375, 0.2788], ["Si", 0.625, 0.625, 0.2788], ["Si", 0.875, 0.875, 0.2788], ["Si", 0.0, 0.0, 0.239], ["Si", 0.25, 0.25, 0.239], ["Si", 0.0, 0.5, 0.239], ["Si", 0.25, 0.75, 0.239], ["Si", 0.5, 0.0, 0.239], ["Si", 0.75, 0.25, 0.239], ["Si", 0.5, 0.5, 0.239], ["Si", 0.75, 0.75, 0.239], ["Si", 0.125, 0.375, 0.1992], ["Si", 0.375, 0.125, 0.1992], ["Si", 0.125, 0.875, 0.1992], ["Si", 0.375, 0.625, 0.1992], ["Si", 0.625, 0.375, 0.1992], ["Si", 0.875, 0.125, 0.1992], ["Si", 0.625, 0.875, 0.1992], ["Si", 0.875, 0.625, 0.1992], ["Si", 0.0, 0.25, 0.1593], ["Si", 0.25, 0.0, 0.1593], ["Si", 0.0, 0.75, 0.1593], ["Si", 0.25, 0.5, 0.1593], ["Si", 0.5, 0.25, 0.1593], ["Si", 0.75, 0.0, 0.1593], ["Si", 0.5, 0.75, 0.1593], ["Si", 0.75, 0.5, 0.1593], ["Si", 0.125, 0.125, 0.1195], ["Si", 0.375, 0.375, 0.1195], ["Si", 0.125, 0.625, 0.1195], ["Si", 0.375, 0.875, 0.1195], ["Si", 0.625, 0.125, 0.1195], ["Si", 0.875, 0.375, 0.1195], ["Si", 0.625, 0.625, 0.1195], ["Si", 0.875, 0.875, 0.1195], ["Si", 0.9982, 0.0034, 0.08], ["Si", 0.2501, 0.2522, 0.0795], ["Si", 0.0059, 0.4934, 0.0792], ["Si", 0.2498, 0.7485, 0.0784], ["Si", 0.5074, 0.9964, 0.0796], ["Si", 0.7516, 0.2485, 0.0777], ["Si", 0.4994, 0.4974, 0.0798], ["Si", 0.7494, 0.7522, 0.0819], ["Si", 0.1316, 0.3731, 0.0362], ["Si", 0.3651, 0.1101, 0.0449], ["Si", 0.1237, 0.8805, 0.0406], ["Si", 0.3765, 0.6205, 0.0391], ["Si", 0.6262, 0.3773, 0.0387], ["Si", 0.8764, 0.1231, 0.0371], ["Si", 0.6413, 0.8838, 0.0403], ["Si", 0.8762, 0.6243, 0.0451], ["Si", 0.0267, 0.2248, 0.9986], ["Si", 0.2307, 0.0213, 0.9997], ["Si", 0.976, 0.7645, 0.0067], ["Si", 0.2872, 0.4674, 0.9978], ["Si", 0.5289, 0.3146, 0.9801], ["Si", 0.7903, 0.9768, 0.9924], ["Si", 0.5228, 0.7416, 0.0072], ["Si", 0.726, 0.5412, 0.0051], ["O", 0.2353, 0.2058, 0.4371], ["O", 0.2716, 0.2629, 0.7922], ["O", 0.1332, 0.5768, 0.8084], ["O", 0.5327, 0.1711, 0.9657], ["Ge", 0.1939, 0.7482, 0.6405], ["B", 0.3469, 0.3411, 0.4938], ["O", 0.7646, 0.7808, 0.5538], ["O", 0.1467, 0.6539, 0.9107], ["O", 0.8128, 0.2375, 0.4356], ["O", 0.5539, 0.4735, 0.6198], ["O", 0.6203, 0.1196, 0.4096], ["O", 0.5174, 0.5368, 0.4353], ["Ge", 0.9404, 0.8451, 0.8779], ["Ge", 0.989, 0.5522, 0.7876], ["O", 0.6109, 0.9526, 0.8361], ["O", 0.2517, 0.4103, 0.5037], ["B", 0.4481, 0.498, 0.6023], ["O", 0.7902, 0.4883, 0.9645], ["O", 0.1598, 0.6354, 0.6068], ["O", 0.1935, 0.4605, 0.5685], ["O", 0.0588, 0.4922, 0.5136], ["O", 0.2723, 0.0119, 0.4695], ["B", 0.471, 0.9585, 0.7217], ["O", 0.2897, 0.9606, 0.9605], ["B", 0.9583, 0.2214, 0.6282], ["O", 0.9357, 0.298, 0.8334], ["O", 0.8758, 0.5633, 0.825], ["O", 0.9133, 0.1608, 0.9023], ["O", 0.6001, 0.9691, 0.6236], ["B", 0.9106, 0.3159, 0.7932], ["O", 0.532, 0.7235, 0.8858], ["O", 0.3468, 0.9408, 0.7204], ["O", 0.8149, 0.5468, 0.4904], ["O", 0.8681, 0.5793, 0.5657], ["O", 0.4985, 0.2491, 0.5569], ["B", 0.8285, 0.666, 0.8404], ["B", 0.5025, 0.4971, 0.4729], ["O", 0.3339, 0.5112, 0.6201], ["O", 0.6224, 0.6403, 0.99], ["O", 0.3878, 0.3615, 0.984], ["O", 0.6099, 0.1098, 0.9032], ["O", 0.6032, 0.4129, 0.7434], ["B", 0.5575, 0.5206, 0.5412], ["B", 0.7297, 0.4052, 0.9421], ["B", 0.3088, 0.1639, 0.8127], ["O", 0.3759, 0.8625, 0.818], ["O", 0.4079, 0.3136, 0.7394], ["B", 0.2466, 0.5942, 0.9264], ["B", 0.4652, 0.5723, 0.8097], ["O", 0.2869, 0.8105, 0.4381], ["O", 0.6383, 0.5752, 0.676], ["O", 0.9244, 0.3239, 0.6471], ["O", 0.3033, 0.8552, 0.6239], ["Ge", 0.8266, 0.5952, 0.7195], ["O", 0.7125, 0.3767, 0.6542], ["O", 0.3444, 0.568, 0.8207], ["O", 0.7928, 0.7185, 0.6883], ["O", 0.8736, 0.8735, 0.4101], ["O", 0.0562, 0.8236, 0.6506], ["B", 0.2988, 0.9805, 0.6263], ["B", 0.6039, 0.6507, 0.8625], ["O", 0.3608, 0.8302, 0.9105], ["O", 0.8819, 0.1585, 0.4956], ["B", 0.3558, 0.9071, 0.4583], ["O", 0.9581, 0.9978, 0.6771], ["Ge", 0.9057, 0.48, 0.527], ["O", 0.9003, 0.0308, 0.9574], ["O", 0.4131, 0.8541, 0.4924], ["O", 0.875, 0.4665, 0.694], ["B", 0.6017, 0.4528, 0.6582], ["B", 0.7739, 0.6552, 0.5602], ["O", 0.4009, 0.0452, 0.6368], ["B", 0.6902, 0.8839, 0.6325], ["O", 0.4488, 0.8132, 0.9725], ["O", 0.6051, 0.388, 0.9457], ["O", 0.2584, 0.7032, 0.6858], ["O", 0.933, 0.5116, 0.434], ["O", 0.3346, 0.2054, 0.4978], ["O", 0.9674, 0.0745, 0.4382], ["O", 0.228, 0.5162, 0.9568], ["O", 0.453, 0.9601, 0.4341], ["O", 0.1914, 0.0426, 0.6192], ["O", 0.5376, 0.9777, 0.6886], ["O", 0.4273, 0.1209, 0.8106], ["Ge", 0.1144, 0.9999, 0.8353], ["O", 0.8923, 0.7776, 0.8352], ["B", 0.2317, 0.5347, 0.5984], ["B", 0.3665, 0.8689, 0.9483], ["B", 0.2466, 0.5348, 0.797], ["O", 0.6757, 0.0074, 0.9612], ["O", 0.6963, 0.2093, 0.5288], ["B", 0.8872, 0.1555, 0.4561], ["O", 0.2638, 0.4586, 0.7658], ["O", 0.8264, 0.963, 0.8935], ["O", 0.8799, 0.3278, 0.5383], ["O", 0.8331, 0.2228, 0.7796], ["O", 0.9619, 0.4027, 0.7709], ["B", 0.5105, 0.9958, 0.6496], ["Ge", 0.8591, 0.1549, 0.8266], ["O", 0.3696, 0.375, 0.4039], ["O", 0.6511, 0.764, 0.6377], ["O", 0.5567, 0.566, 0.8377], ["O", 0.5365, 0.959, 0.7565], ["B", 0.4176, 0.7199, 0.9013], ["O", 0.5402, 0.5667, 0.5021], ["B", 0.0497, 0.6945, 0.9325], ["O", 0.076, 0.9301, 0.8806], ["O", 0.0711, 0.2224, 0.6093], ["B", 0.272, 0.8317, 0.797], ["O", 0.3622, 0.6118, 0.9117], ["O", 0.4478, 0.5199, 0.5625], ["Ge", 0.242, 0.8174, 0.721], ["O", 0.25, 0.1953, 0.5724], ["O", 0.9446, 0.7383, 0.915], ["B", 0.6076, 0.0957, 0.9437], ["O", 0.1293, 0.6359, 0.412], ["O", 0.5074, 0.3907, 0.682], ["Ge", 0.3805, 0.1484, 0.5482], ["B", 0.8976, 0.2646, 0.9266], ["B", 0.5047, 0.3741, 0.7203], ["O", 0.5011, 0.58, 0.772], ["O", 0.0559, 0.6967, 0.9721], ["B", 0.3193, 0.345, 0.7648], ["B", 0.1668, 0.455, 0.5301], ["B", 0.6105, 0.2925, 0.5429], ["O", 0.5446, 0.8316, 0.546], ["O", 0.8563, 0.8394, 0.9906], ["B", 0.8293, 0.3888, 0.6652], ["O", 0.9687, 0.2857, 0.9583], ["O", 0.9574, 0.6429, 0.7472], ["O", 0.644, 0.6282, 0.5591], ["O", 0.8834, 0.1193, 0.6249], ["O", 0.1353, 0.1277, 0.9853], ["B", 0.2781, 0.1315, 0.4663], ["O", 0.795, 0.3299, 0.9173], ["O", 0.2257, 0.1113, 0.8388], ["B", 0.692, 0.683, 0.6661], ["O", 0.7736, 0.6704, 0.436], ["O", 0.7154, 0.595, 0.7576], ["O", 0.1596, 0.8813, 0.8046], ["B", 0.4525, 0.8941, 0.5266], ["O", 0.454, 0.378, 0.479], ["B", 0.8416, 0.5772, 0.4526], ["B", 0.8166, 0.2341, 0.5205], ["B", 0.1701, 0.1526, 0.6011], ["Ge", 0.4847, 0.9724, 0.8043], ["Ge", 0.698, 0.0533, 0.8642], ["B", 0.038, 0.9031, 0.6814], ["B", 0.6381, 0.7588, 0.5511], ["B", 0.6093, 0.5294, 0.757], ["O", 0.809, 0.9159, 0.6346], ["O", 0.7275, 0.6722, 0.8642], ["O", 0.635, 0.4132, 0.5415], ["O", 0.1033, 0.8959, 0.716], ["O", 0.2777, 0.7516, 0.7662], ["O", 0.4062, 0.9943, 0.5473], ["B", 0.8822, 0.0123, 0.6451], ["O", 0.9663, 0.036, 0.8195], ["B", 0.8862, 0.0511, 0.9199]]}, "definitions": "The barrier for holes is the channel's valence edge less the insulator's, and that for electrons is the insulator's conduction edge less the channel's. By our own rule, the glass's valence edge passes over one filled level for every 20 anions, which in oxides usually puts it 0.2 to 0.7 eV under the highest, and with nitrogen can put it further. Its conduction edge passes over up to as many empty levels that are spread over fewer than ten atoms.", "notes_on_the_results": {"why_null": "Most of this design's stacks have no gap, so charge can cross their interfaces and pin the line-up. The mean barriers are left null, as are those of each stack with no gap."}, "run_times": ["r²SCAN and HSE06 on the channel's crystal in our DFT code (8 atoms): 26 s on 16 vCPUs (Intel Xeon).", "melt, quench and vibrations of the glass with PET-MAD, 6 runs (130 atoms): 2,185 to 4,788 s each on 4 vCPUs (AMD EPYC, Intel Xeon).", "r²SCAN relaxation of the glass in our DFT code, 6 runs (130 atoms): 280 to 979 s each on 16 vCPUs (AMD EPYC, Intel Xeon).", "levels of the glass in our DFT code, once with HSE06 and twice with dielectric-dependent PBE0, 6 runs (130 atoms): 328 to 1,250 s each on 16 vCPUs (AMD EPYC, Intel Xeon).", "melt and quench of the insulator on the channel with PET-MAD, 10 runs (247 atoms): 1,044 to 1,626 s each on 16 vCPUs (AMD EPYC).", "r²SCAN relaxation of the stack in our DFT code, 10 runs (247 atoms): 166 to 711 s each on 16 vCPUs (AMD EPYC, Intel Xeon)."]}